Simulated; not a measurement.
{"formula": "Y7ScO12", "space_group": "C2/c", "property": "spin–orbit splittings at the band edges", "method": {"name": "r²SCAN with spin–orbit coupling", "program": "dft", "known_error": "In our tests on 11 semiconductors with no atom heavier than tellurium, r²SCAN's split-off energies were typically 5% under the measured ones (in Carrier and Wei, arXiv:cond-mat/0403409), while its gaps are usually too narrow, and its spin splittings have had only one test against measurement (Sakano et al., arXiv:1205.3005)."}, "notes": ["The bands, and so the gap, were made self-consistent with spin–orbit coupling, with no atom moved.", "The crystal has an inversion, which with time reversal keeps every level twofold, so no band's spins are split.", "Coordinates of k are in the reciprocal axes of the conventional cell.", "The remaining notes are on the crystal's structure and ground state.", "The gap in r²SCAN is typically 20 to 30% too narrow, by our tests."], "values": {"r²SCAN_gap_without_the_coupling_eV": 4.53, "r²SCAN_gap_with_the_coupling_eV": 4.53, "valence_top_at": "near k = (0.33, 0, 0)", "conduction_bottom_at": "Γ", "valence_spin_splitting_meV": 0, "valence_spin_splitting_coefficient_α_eV_Å": 0, "conduction_spin_splitting_meV": 0, "conduction_spin_splitting_coefficient_α_eV_Å": 0}, "structure": {"cell": {"a": 14.833, "b": 10.518, "c": 10.51, "beta": 134.84}, "sites": [["Y", "4a", 0, 0, 0], ["Y", "4e", 0, 0.2203, 0.25], ["Y", "4e", 0, 0.7117, 0.25], ["Y", "8f", 0.216, 0.2514, 0.7176], ["Y", "8f", 0.2461, 0.4981, 0.5302], ["Sc", "4b", 0, 0.5, 0], ["O", "8f", 0.0903, 0.3738, 0.4571], ["O", "8f", 0.1003, 0.1314, 0.7436], ["O", "8f", 0.1262, 0.364, 0.0338], ["O", "8f", 0.1314, 0.1403, 0.2296], ["O", "8f", 0.1356, 0.41, 0.7628], ["O", "8f", 0.1408, 0.1008, 0.5104]], "relaxed_in": "r²SCAN", "starting_structure": "an ordered model of a disordered alloy, made by putting other elements into a structure from the Materials Project or the Crystallography Open Database and relaxing it with the learned potential PET-OMat"}, "ground_state": {"method": "r²SCAN", "program": "dft", "energy_above_hull_meV_per_atom": 14, "magnetic_order": "none"}, "notes_on_the_results": {"notes": ["Without the coupling, neither edge is a threefold level that lies clear of the other bands, so no split-off energy is given."]}, "run_times": {"this_property": ["r²SCAN+SOC single point with band energies (40 atoms, 24 k-points, with a search for the band edges over many further k-points): 44 s on 16 vCPUs (AMD EPYC)."]}}